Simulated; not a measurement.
{"material": "ZrB₁₂ on GaN(0001)", "family": "contacts to nitride semiconductors", "design": {"semiconductor": "GaN", "face": "(0001)", "contact": "ZrB12"}, "name": "ZrB₁₂ on GaN(0001)", "semiconductor": "GaN", "semiconductor_face": "(0001)", "contact": "ZrB12", "contact_structure": "relaxed from COD 8100741", "contact_space_group": "Fm-3m", "spin": "none, so any magnetic order is left out", "terminating_element": null, "segregated_element": null, "method": "Periodic cells of alternating semiconductor and contact, each with two interfaces and its own orientation of the contact, which takes the strain. The learned potential PET-MAD chose each cell's endings and arrangement. Our DFT code then relaxed all but the semiconductor's middle in r²SCAN (PAW, 480 eV). A barrier joins r²SCAN's Fermi level to the bulk's HSE06 band edges through the electrostatic potential in that middle, with spin–orbit coupling in the valence edge. It is the named face's, and the interface energy is the mean of that face's and the opposite one's. The interface energy is against the bulk semiconductor and the strained contact, whose strain energy is the learned potential's, at the chemical potentials given, which are in the middle of any range that is left free, and against the pure element for any added atoms. That with no reservoir has each cell at the potentials that favour it least, of those that the two crystals allow. A relaxation has settled once its forces are under 0.12 eV/Å and the next step promises under 0.03 eV, or once they are under 0.35 eV/Å and two steps have gained under 0.03 eV.", "check_against_measurements": {"summary": "This method failed its comparison with measurements on such contacts. Against published electron barriers of 13 contacts on GaN and AlN, it was 1.16 eV off (root mean square), though studies of n-type and p-type layers differ by more than that among themselves. Within one study, the difference between two contacts was 1.00 eV off, which is worse than the 0.42 eV of predicting none. AlGaN₂, BN, most compounds and interface energies are unchecked. That comparison came before the search was made to favour stoichiometric faces, and a rerun of most of its cases was still worse than predicting none. The calculated gaps of GaN and AlN are 3.15 and 5.61 eV, against a measured 3.43 (Liu et al., MRS Proceedings) and 6.02 (Physical Review B 82, 075208, 2010). So these values are this method's, and aren't known to be a real contact's.", "properties": {}}, "notes": ["with one cell, the barrier is that of the arrangement found, and another search could give a different one", "on this polar face the barrier is rough, as the potential's slope in the semiconductor's middle is followed in a straight line to the face", "every interface is clean and at 0 K; the search lets the outer 3 to 4 Å of each crystal mix, which for a reactive metal can take up most or all of the contact, as that may be only 11 Å thick", "the search is short and can miss the lowest arrangement, and the barriers have no image lowering or band bending", "the k-mesh is shifted to leave out the zone's centre, so states at a band's very edge aren't sampled; a negative barrier means that the Fermi level lies in the band, and its size is rough", "VASP supplied the band edges' small steps from the k-mesh to the true extrema, and the spin–orbit shift", "in choosing the cells, any more or less N than a stoichiometric face has was priced at whichever end of the semiconductor's range of chemical potentials favours it least", "the search could add or remove outer atoms, so the element that meets the contact needn't be the one that usually ends this face"], "caution": "Some of these results are doubtful; see the notes after them.", "electron_barrier_eV": 1.5, "hole_barrier_eV": 1.66, "hse06_band_gap_eV": 3.15, "interface_energy_J_per_m2": 0.51, "interface_energy_with_no_reservoir_J_per_m2": 1.1, "values_are": "means over the cells", "cells_without_a_result": 0, "barrier_standard_error_eV": 0.27, "barrier_standard_error_is": "from the 0.27 eV by which such a contact's cells usually scatter", "chemical_potentials_against_the_elements_eV": {"Ga": -0.65, "N": -0.65, "Zr": -1.48, "B": -0.12}, "cells": [{"contact_face": "(111)", "contact_strains_percent": [5.7, 5.7], "area_angstrom2": 26.4, "formula": "B36Ga24N27Zr3", "electron_barrier_eV": 1.5, "hole_barrier_eV": 1.66, "interface_energy_J_per_m2": 0.51, "rough_electron_barrier_at_the_opposite_face_eV": -0.04, "k_mesh": [6, 6, 1], "largest_force_eV_per_angstrom": 0.088, "relaxation_settled": true, "thickest_mixed_layer_angstrom": 0.0, "contact_atoms": 39, "contact_atoms_over_3.6_angstrom_from_the_semiconductors": 20, "structure_from_the_learned_potential": {"lattice_angstrom": [[0.0, 5.523, 0.0], [-4.783, -2.761, 0.0], [-0.015, -0.01, 34.203]], "species": ["B", "B", "B", "Zr", "B", "B", "B", "B", "B", "B", "B", "B", "B", "N", "N", "N", "Ga", "Ga", "Ga", "N", "N", "N", "Ga", "Ga", "Ga", "N", "N", "N", "Ga", "Ga", "Ga", "N", "N", "N", "Ga", "Ga", "Ga", "N", "N", "N", "Ga", "Ga", "Ga", "N", "N", "N", "Ga", "Ga", "Ga", "N", "N", "N", "Ga", "Ga", "Ga", "N", "N", "N", "Ga", "Ga", "Ga", "N", "N", "N", "B", "B", "B", "Zr", "B", "B", "B", "B", "B", "B", "B", "B", "B", "B", "B", "B", "Zr", "B", "B", "B", "B", "B", "B", "B", "B", "B"], "cartesian_positions_angstrom": [[-0.574, 2.768, -15.024], [-3.681, -0.876, -15.026], [-0.495, 0.876, -15.024], [-3.182, 1.848, -14.968], [-3.055, -0.006, -13.542], [-1.642, 2.879, -13.542], [-0.064, 5.42, -13.54], [-1.512, 0.92, -13.379], [-3.216, -1.771, -13.381], [-0.032, 3.621, -13.382], [-0.904, 2.392, -12.112], [-3.844, -0.41, -12.111], [-0.021, 0.779, -12.109], [-3.272, -0.052, -10.737], [-1.497, 2.709, -10.738], [-4.778, -2.656, -10.736], [-1.589, -0.921, -10.181], [-3.183, 1.841, -10.181], [-4.776, -0.92, -9.812], [-1.591, 4.602, -8.193], [-3.185, 1.841, -8.193], [-4.779, -0.92, -7.951], [-3.148, 0.022, -7.453], [-1.628, 2.784, -7.453], [0.003, 5.48, -7.453], [-3.173, 0.008, -5.514], [0.002, -0.016, -5.514], [-1.607, 2.77, -5.515], [0.002, 1.841, -4.881], [-1.592, -0.92, -4.854], [-3.186, 1.842, -4.854], [0.0, 1.841, -2.917], [-1.594, -0.92, -2.917], [-3.188, 1.841, -2.917], [-3.188, 0.0, -2.277], [0.0, 0.0, -2.277], [-1.594, 2.761, -2.277], [-3.188, 0.0, -0.32], [0.0, 0.0, -0.32], [-1.594, 2.761, -0.32], [0.0, 1.841, 0.32], [-1.594, -0.92, 0.32], [-3.188, 1.841, 0.32], [0.0, 1.841, 2.277], [-1.594, -0.92, 2.277], [-3.188, 1.841, 2.277], [-3.188, 0.0, 2.917], [0.0, 0.0, 2.917], [-1.594, 2.761, 2.917], [-3.193, 0.015, 4.884], [0.014, -0.005, 4.884], [-1.608, 2.749, 4.884], [-0.001, 1.841, 5.479], [-1.595, -0.921, 5.463], [-3.19, 1.841, 5.556], [-1.596, -0.922, 7.387], [-0.003, 1.839, 7.426], [-3.19, 1.84, 7.631], [-3.188, -0.073, 8.08], [-1.535, 2.8, 8.08], [-0.067, 0.032, 8.081], [-3.066, -0.622, 9.982], [-1.119, 3.175, 9.981], [-0.602, 0.204, 9.983], [-2.396, 3.697, 10.556], [-0.413, 4.358, 10.555], [-1.98, 0.223, 10.558], [-4.78, -0.922, 11.415], [-4.208, 1.572, 11.985], [-2.454, 1.088, 11.987], [-2.91, 2.85, 11.986], [-1.62, 2.734, 13.351], [-4.756, 2.745, 13.354], [-3.199, 0.024, 13.354], [-0.066, 3.639, 13.447], [-1.534, 0.878, 13.449], [-3.195, -1.775, 13.45], [-3.73, 0.911, 14.86], [-2.122, 1.832, 14.859], [-3.724, 2.765, 14.862], [-1.596, -0.916, 15.6], [-1.065, 1.851, 16.193], [-4.245, -0.014, 16.193], [-4.27, -1.851, 16.195], [-1.61, 0.884, 17.634], [-3.155, -0.006, 17.63], [-0.031, 3.697, 17.636], [-0.028, 5.48, 17.63], [-1.622, 2.789, 17.632], [-3.165, 3.683, 17.637]]}, "structure_relaxed_in_r2scan": {"lattice_angstrom": [[0.0, 5.523, 0.0], [-4.783, -2.761, 0.0], [0.04, -0.011, 34.289]], "species": ["B", "B", "B", "Zr", "B", "B", "B", "B", "B", "B", "B", "B", "B", "N", "N", "N", "Ga", "Ga", "Ga", "N", "N", "N", "Ga", "Ga", "Ga", "N", "N", "N", "Ga", "Ga", "Ga", "N", "N", "N", "Ga", "Ga", "Ga", "N", "N", "N", "Ga", "Ga", "Ga", "N", "N", "N", "Ga", "Ga", "Ga", "N", "N", "N", "Ga", "Ga", "Ga", "N", "N", "N", "Ga", "Ga", "Ga", "N", "N", "N", "B", "B", "B", "Zr", "B", "B", "B", "B", "B", "B", "B", "B", "B", "B", "B", "B", "Zr", "B", "B", "B", "B", "B", "B", "B", "B", "B"], "cartesian_positions_angstrom": [[-0.689, 2.687, -14.994], [-3.734, -0.783, -15.003], [-0.432, 0.832, -14.998], [-3.219, 1.839, -14.976], [-3.05, -0.015, -13.534], [-1.685, 2.888, -13.509], [-0.124, 5.388, -13.516], [-1.514, 0.927, -13.321], [-3.258, -1.764, -13.286], [-0.052, 3.584, -13.298], [-0.918, 2.393, -12.104], [-3.864, -0.398, -12.104], [0.012, 0.78, -12.11], [-3.277, -0.05, -10.716], [-1.5, 2.705, -10.708], [-4.775, -2.654, -10.717], [-1.59, -0.92, -10.191], [-3.186, 1.841, -10.181], [-4.777, -0.921, -9.808], [-1.59, 4.604, -8.181], [-3.185, 1.842, -8.177], [-4.778, -0.92, -7.942], [-3.147, 0.022, -7.455], [-1.627, 2.784, -7.456], [0.003, 5.48, -7.455], [-3.173, 0.008, -5.509], [0.002, -0.015, -5.509], [-1.605, 2.77, -5.51], [0.002, 1.841, -4.882], [-1.592, -0.92, -4.854], [-3.186, 1.841, -4.854], [0.0, 1.841, -2.917], [-1.594, -0.92, -2.917], [-3.188, 1.841, -2.917], [-3.188, 0.0, -2.277], [0.0, 0.0, -2.277], [-1.594, 2.761, -2.277], [-3.188, 0.0, -0.32], [0.0, 0.0, -0.32], [-1.594, 2.761, -0.32], [0.0, 1.841, 0.32], [-1.594, -0.92, 0.32], [-3.188, 1.841, 0.32], [0.0, 1.841, 2.277], [-1.594, -0.92, 2.277], [-3.188, 1.841, 2.277], [-3.188, 0.0, 2.917], [0.0, 0.0, 2.917], [-1.594, 2.761, 2.917], [-3.194, 0.015, 4.863], [0.014, -0.006, 4.862], [-1.609, 2.749, 4.862], [-0.003, 1.84, 5.492], [-1.596, -0.922, 5.475], [-3.191, 1.84, 5.57], [-1.597, -0.923, 7.383], [-0.005, 1.839, 7.417], [-3.193, 1.839, 7.591], [-3.186, -0.07, 8.102], [-1.544, 2.798, 8.107], [-0.066, 0.027, 8.107], [-3.09, -0.542, 9.976], [-1.19, 3.117, 9.986], [-0.522, 0.18, 9.984], [-2.322, 3.833, 10.711], [-0.578, 4.365, 10.711], [-1.91, 0.086, 10.706], [-4.785, -0.913, 11.277], [-4.214, 1.552, 12.081], [-2.443, 1.09, 12.074], [-2.941, 2.874, 12.09], [-1.639, 2.733, 13.43], [-4.695, 2.771, 13.396], [-3.213, 0.081, 13.408], [-0.078, 3.653, 13.548], [-1.507, 0.904, 13.52], [-3.185, -1.736, 13.542], [-3.764, 0.938, 14.944], [-2.11, 1.786, 14.943], [-3.678, 2.796, 14.943], [-1.586, -0.96, 15.782], [-1.055, 1.842, 16.277], [-4.239, -0.003, 16.273], [-4.239, -1.85, 16.283], [-1.582, 0.894, 17.718], [-3.147, -0.001, 17.711], [-0.004, 3.674, 17.721], [-0.005, 5.475, 17.723], [-1.608, 2.774, 17.727], [-3.162, 3.684, 17.733]]}}], "notes_on_the_results": {"notes": ["in cell 1 the two interfaces together hold much more N than the semiconductor's formula gives, as the search could add and remove atoms; a real contact with less N to draw on could have another barrier", "the search could add or remove atoms at the chemical potentials given, as if from a reservoir, and the interface energy includes what that gained; had the two crystals been their only source, with pure elements left over, the same cells would give 1.10 J/m², or less if those elements reacted in turn"]}, "run_times": ["structure search with the learned potential PET-MAD, 2 runs (90 to 256 atoms): 438 to 1,721 s each on 16 vCPUs (AMD EPYC, Intel Xeon).", "r²SCAN relaxation in our DFT code (90 atoms): 177 s on 16 vCPUs (AMD EPYC).", "r²SCAN single point in our DFT code (90 atoms): 235 s on 16 vCPUs (AMD EPYC)."]}